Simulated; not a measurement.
{"formula": "BiGa2S4", "space_group": "P4/nnc", "property": "effective masses", "method": {"name": "r²SCAN without spin–orbit coupling or phonons, as the bare bands' conductivity masses, averaged over each edge's carriers at 300 K", "program": "The DFT code and BoltzTraP2 26.3.1"}, "notes": ["A carrier's mass is the harmonic mean over directions.", "The distance to the next band is the least at one k-point, among the states within 0.1 eV of the edge.", "Spin–orbit coupling on its heavy atoms can change the masses markedly.", "Spin–orbit coupling splits a degenerate valence top, and can make the holes' density-of-states mass lighter.", "Coordinates of k are in the reciprocal axes of the conventional cell.", "The remaining notes are on the crystal's structure and ground state.", "Without spin–orbit coupling, the gap in r²SCAN of a compound of Pb, Bi or Po can be far wider than the real one, as it is in PbTe and Bi₂Te₃.", "With spin–orbit coupling a gap in r²SCAN is usually too narrow, so it needn't be nearer the real one than the gap without."], "caution": "Some of these results are doubtful; see the notes after them.", "structure": {"origin_choice": 2, "cell": {"a": 7.594, "c": 12.115}, "sites": [["Bi", "4e", 0.25, 0.25, 0.1201], ["Ga", "4c", 0.25, 0.75, 0.75], ["Ga", "4d", 0.25, 0.75, 0], ["S", "16k", 0.0891, 0.5903, 0.6252]], "relaxed_in": "r²SCAN", "starting_structure": "a calculated one from the Materials Project"}, "values": {"electron_mass_mₑ": 3.0, "electron_masses_by_direction_mₑ": {"in the ab plane": 3.6, "along c": 2.3}, "electron_density_of_states_mass_mₑ": 7.5, "effective_density_of_conduction_states_at_300_K_per_cm3": 5.1e+20, "conduction_bottom_at": "near k = (0.4, 0, 0)", "distance_to_the_next_conduction_band_eV": 0.0, "hole_mass_mₑ": 2.2, "hole_masses_by_direction_mₑ": {"in the ab plane": 1.6, "along c": 6.5}, "hole_density_of_states_mass_mₑ": 3.8, "effective_density_of_valence_states_at_300_K_per_cm3": 1.9e+20, "valence_top_at": "A", "distance_to_the_next_valence_band_eV": 0.0}, "ground_state": {"method": "r²SCAN", "program": "dft", "energy_above_hull_meV_per_atom": 0, "magnetic_order": "none"}, "notes_on_the_results": {"notes": ["Two bands meet at the valence top."], "on_the_method": {"known_error": "We have no test on bands as narrow as its electrons', whose masses depend strongly on the functional, and whose real carriers often hop as small polarons."}}, "run_times": {"this_property": ["r²SCAN single point with band energies, 6 runs (28 atoms, 18 k-points): from 15 s (bands at 16 k-points) to 3.3 min (bands at 320 k-points) on 16 vCPUs, summing to 12 min.", "r²SCAN single point with band energies (28 atoms, 18 k-points, bands at 1 k-point): 37 s on 4 vCPUs (AMD EPYC).", "BoltzTraP2, band interpolation and Boltzmann transport (28 atoms, 11 bands, 517 irreducible k-points): 8 s on 4 vCPUs (AMD EPYC).", "Together these used 3.2 vCPU-hours."]}}